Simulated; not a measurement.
{"formula": "SrTiO3", "space_group": "I4/mcm", "property": "point defect", "of": {"defect": "Sr on Ti's site"}, "method": {"name": "r²SCAN supercell at one k-point, searched from several starting structures in PBEsol, corrected for its size, and set against HSE06's band edges", "program": "VASP 6.6.1, with our DFT code for the band edges and the permittivity, and pydefect 0.10.1 for the correction", "known_error": "This sort of defect wasn't checked systematically, but donors' levels deeper than 0.1 eV were 0.4 eV from measured ones on average, and anion vacancies' 0.6 eV; formation energies were 0.5 eV off for Schottky and Frenkel pairs, nearly all in halides, and a like calculation of neutral oxygen vacancies was 0.8 eV off."}, "notes": ["Charges from +2 to −2 were calculated, in a supercell of 60 atoms whose images lie 9.6 Å apart. There, at one mean-value k-point, away from Γ, VASP relaxed 14 defect structures with PBEsol, and then, with r²SCAN, the best at each charge that the defect held. A relaxation stops, often at its first step in the second functional, once it is predicted to gain under 4 meV more in the first or 8 meV in the second, and that gain is counted. One that runs out of steps may have up to 50 meV left. The size correction (after Kumagai and Oba) uses a static permittivity taken as over 200. In our DFT code's perturbation theory with r²SCAN a polar vibration is imaginary, at 88i cm⁻¹, so the crystal has no static permittivity of its own, and that vibration is taken as real and very soft.", "O₂ is taken as no richer than at 1000 K and 1 bar, and all else is at 0 K.", "This Sr has no valence electron left to give once the defect's charge is −2, so at +2 the further holes are on the host's atoms, some of which may have formed a new bond. Only the nearest neighbours are listed, so longer bonds may be left out. In such a compound of Ti, HSE06's gap may be too wide as well as too narrow, and the levels' depths err with it. The edges' error also passes into the formation energies of charged states, and of those with a shallow or localised carrier.", "The remaining notes are on the crystal's structure and ground state.", "The gap in r²SCAN is typically 20 to 30% too narrow, by our tests."], "caution": "Some of these results are doubtful; see the notes after them.", "structure": {"cell": {"a": 5.518, "c": 7.827}, "sites": [["Sr", "4b", 0, 0.5, 0.25], ["Ti", "4c", 0, 0, 0], ["O", "4a", 0, 0, 0.25], ["O", "8h", 0.2333, 0.7333, 0]], "relaxed_in": "r²SCAN", "starting_structure": "a calculated one from the Materials Project"}, "values": {"host_band_gap_eV": 3.39, "stable_charges": null, "transition_levels": [{"charges": "0/-2", "above_valence_band_eV": null, "below_conduction_band_eV": null}], "formation_energy_with_fermi_level_at_valence_band_top_eV": {"0": null, "-1": 6.27, "-2": 7.0}, "formation_energy_with_fermi_level_in_mid_gap_eV": 3.61, "growth_for_these_energies": {"favours_the_defect": "most", "chemical_potentials_from_elements_at_0_K_eV": {"Sr": -5.11, "Ti": -8.86}, "in_equilibrium_with": ["O₂ gas at 1000 K and 1 bar", "solid Sr₄Ti₃O₁₀ from the Materials Project"]}, "opposite_growth": {"chemical_potentials_from_elements_at_0_K_eV": {"Sr": -2.82, "Ti": -1.4}, "in_equilibrium_with": ["solid Sr₂Ti₁₃O₂₂ (structure by analogy)", "solid SrTi₁₁O₂₀ from the Materials Project"], "adds_to_formation_energy_eV": 5.17}}, "ground_state": {"method": "r²SCAN", "program": "our DFT code", "energy_above_hull_meV_per_atom": 0, "magnetic_order": "none"}, "notes_on_the_results": {"notes": ["By its imaginary polar vibration the perfect crystal would distort at 0 K, and these numbers are for the undistorted form.", "Aligned by the mean electrostatic potential, HSE06's valence-band top lies 0.70 eV below r²SCAN's, and its conduction-band bottom 0.40 eV above r²SCAN's, whose gap is 2.29 eV with the supercell's settings. Unless it is said below, a deep level stays put while those edges move, so its depth changes by that edge's shift.", "The level (0/−2) isn't given: a further hole may well be held like the one before it, but this method can't show how deeply.", "At a charge of −2, it has 6 O at 2.24 Å, where Ti had 6 O at 1.96 Å. At a charge of +2, it has 6 O at 2.24 to 2.43 Å, where Ti had 6 O at 1.96 Å, and lies 0.5 Å off the site, and 2 O atoms have moved 1.1 to 1.2 Å away from the defect's site.", "The following capture's numbers are only for information, and aren't settled, since the energy of one of its two charges isn't. At a charge of +2 the defect can capture an electron from the conduction-band bottom, which frees 2.27 eV. Its luminescence isn't settled, since with the atoms held the charge of +1 didn't stay on the defect, so these numbers are only for information. The atoms then move, by 4.9 amu^½ Å in mass-weighted distance, and give 2.56 eV to phonons, which is more than that, so it gives off no light. Of that relaxation, 0.17 eV is the correction for the cell's size, mostly for the ions' polarisation beyond it. The motion and its forces are only those within the cell. By the forces that set off that motion, the phonons' mean energy is 12 meV, and so the Huang–Rhys factor is 218. The two states' parabolas cross 0.01 eV up, which is the classical barrier to capture without light. Any error in HSE06's gap passes into these energies. This capture is at the level (+2/+1), 1.12 eV above the valence-band top and 2.27 eV below the conduction-band bottom. That isn't among the levels above, since the state at a charge of +1 misses being stable by 0.16 eV where it comes nearest. In that state, with one unpaired electron and 82% of the atoms' spin on two O, it has 6 O at 2.25 to 2.42 Å, where Ti had 6 O at 1.96 Å, and lies 0.4 Å off the site, and one O atom has moved 1.3 Å away from the defect's site.", "At a charge of +2 at least one starting structure didn't settle, or rearranged the whole cell, and is left out.", "These further numbers aren't settled. By r²SCAN's own states, at +2, +1, 0, −1 and −2, (0/−1) lies 0.10 eV inside the valence band, and (+2/−2) lies 0.95 eV above the valence-band top.", "Whether a charge more positive than 0 is stable isn't known, since that turns on an energy that this method can't give.", "These numbers aren't settled, and are only for information. The charges that came out stable are +2 and −2. With the Fermi level at the valence-band top, the formation energy came out at 3.19 eV at a charge of +2, 4.31 eV at +1 and 6.27 eV or less at 0. A bound isn't a run's energy, but that of the next charge with a weakly bound carrier added. Counted from the valence-band top, the runs put the level (+2/−2) at 0.95 eV."]}, "run_times": {"this_property": ["Our DFT code, r²SCAN single point, 2 runs (10 atoms): 5 s (75 k-points) and 8 s (7×7×7 k-mesh) on 4 vCPUs (AMD EPYC).", "Our DFT code, HSE06 single point with band energies (10 atoms, 75 k-points, bands at 3 k-points): 20 s on 16 vCPUs (AMD EPYC).", "Our DFT code, r²SCAN single point with band energies (10 atoms, 6×6×6 k-mesh, bands at 4 k-points): 7 s on 4 vCPUs (AMD EPYC).", "Our DFT code, r²SCAN DFPT Γ-point phonons, permittivity and Born charges with their ground state (10 atoms, 5×5×5 k-mesh, further k-points of its own for the field's response): 16 s on 16 vCPUs (AMD EPYC).", "pydefect, finite-size charge corrections, 24 runs: 2 to 4 s each on 4 vCPUs (AMD EPYC), summing to 62 s.", "Its runs, timed or not, include those on the perfect crystal, and any on an element, but not those behind its hull of competing phases."]}}